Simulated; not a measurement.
{"formula": "Na2Mo2O7", "space_group": "Cmce", "property": "relaxed structure and formation energy", "method": {"name": "r²SCAN", "program": "dft", "known_error": "On oxides and halides in our tests, it missed measured formation enthalpies by 0.07 eV per atom and volumes by 1% on average. Its competing phases and elements may have used any of our builds. Put on one zero, their energies agreed within 0.13 meV per atom in nine of ten, but about one magnetic run in fifty ended in another state."}, "notes": ["A learned potential took the relaxation's first steps, and DFT finished it. No distortion of lower symmetry was looked for, except any that an order of spins or orbitals brings, so the crystal may be unstable against one.", "The hull is built from a list of measured and predicted phases of these elements, in the same method. Most of those were relaxed by a learned potential and then loosely by DFT, which in a few left the potential's cell as it was.", "In our tests the cohesive energies of 22 transition metals missed by 0.4 eV per atom on average, and a compound carries its elements' errors in proportion.", "A label such as Na1 counts that element's sites, in the structure's order.", "The formation energy is relative to bcc Na, bcc Mo and O₂ molecules.", "In a wide-gap oxide of Ti, V, Nb, Ta, Mo or W, the gap in r²SCAN is typically 0 to 15% below the measured edge of absorption, by our tests."], "values": {"formation_energy_eV_per_atom": -2.205, "energy_above_hull_meV_per_atom": 0, "cohesive_energy_eV_per_atom": 5.23, "band_gap_eV": 3.53, "gap_is_direct": true, "least_direct_gap_eV": 3.53, "density_g_per_cm3": 3.71, "volume_Å3_per_atom": 14.25, "magnetic_order": "none", "dimensions_of_bonding": 3, "is_polar": false, "nearest_neighbours_Å": {"Mo–O": 1.72, "Na–O": 2.36}, "neighbours": {"Na1": "6 O (2 at 2.37, 2 at 2.41 and 2 at 2.43 Å) [NaO₆ octahedron, angles 80 to 108°]", "Na2": "6 O at 2.36 to 2.53 Å", "Mo1": "6 O (2 at 1.72, 2 at 1.91 and 2 at 2.29 Å) [MoO₆ octahedron, uneven bonds, angles 78 to 103°]", "Mo2": "4 O (1 at 1.74, 1 at 1.76 and 2 at 1.79 Å) [MoO₄ tetrahedron]", "O1": "2 Mo at 1.91 Å (139° apart) and 1 Na at 2.53 Å", "O2 and O4": "1 Mo at 1.72 to 1.74 Å and 2 Na at 2.37 to 2.49 Å", "O3": "1 Mo at 1.76 Å and 3 Na (1 at 2.36 and 2 at 2.43 Å)", "O5": "2 Mo at 1.79 and 2.29 Å and 1 Na at 2.39 Å"}, "shortest_distances_of_other_pairs_Å": {"Na–Na": 3.55, "Mo–Mo": 3.59, "Na–Mo": 3.62}, "lowest_mixture_of_other_formulas": [{"formula": "Na6Mo11O36", "space_group": "C2/c", "share_of_atoms": 0.602, "formation_energy_eV_per_atom": -2.154, "structure_is_from": "the Materials Project"}, {"formula": "Na2MoO4", "space_group": "Fd-3m", "share_of_atoms": 0.398, "formation_energy_eV_per_atom": -2.239, "structure_is_from": "the Materials Project"}], "energy_above_that_mixture_meV_per_atom": -18}, "measured": ["Measured: density 3.53 g/cm³ (orthorhombic).", "Measured: formation enthalpy -2245.1 kJ/mol, or -2.1153 eV/atom (298 K).", "Measured: formation enthalpy -2245.1 kJ/mol (298 K)."], "structure": {"cell": {"a": 7.178, "b": 11.849, "c": 14.745}, "sites": [["Na", "8d", 0.2475, 0, 0], ["Na", "8f", 0, 0.1775, 0.1552], ["Mo", "8e", 0.25, 0.416, 0.25], ["Mo", "8f", 0, 0.2473, 0.9159], ["O", "8f", 0, 0.1243, 0.7184], ["O", "8f", 0, 0.1233, 0.4714], ["O", "8f", 0, 0.1394, 0.9981], ["O", "16g", 0.2001, 0.0063, 0.1619], ["O", "16g", 0.2015, 0.2334, 0.8455]], "relaxed_in": "r²SCAN", "before_relaxation": {"source": "a calculated one from the Materials Project", "space_group": "Cmce", "cell": {"a": 7.175, "b": 11.784, "c": 14.695}, "sites": [["Na", "8d", 0.2466, 0, 0], ["Na", "8f", 0, 0.1805, 0.1551], ["Mo", "8e", 0.25, 0.4189, 0.25], ["Mo", "8f", 0, 0.2466, 0.9159], ["O", "8f", 0, 0.1213, 0.7179], ["O", "8f", 0, 0.1231, 0.471], ["O", "8f", 0, 0.1388, 0.9988], ["O", "16g", 0.1997, 0.0096, 0.1618], ["O", "16g", 0.2016, 0.2314, 0.8454]]}}, "notes_on_the_results": {"notes": ["Through its 6 O, Na1 shares edges with 4 Na, and corners with 6 Mo. Through its 6 O, Na2 shares edges with 2 Na and 2 Mo, and corners with 5 Mo. Through its 6 O, Mo1 shares edges with 2 Na, and corners with 4 Na and 4 Mo (Mo–O–Mo 124 to 139°). Through its 4 O, Mo2 shares corners with 7 Na and 2 Mo (Mo–O–Mo 124°).", "Learned potentials relaxed some other structures of this formula and put them higher, and DFT didn't calculate them, so one may still be lower. The nearest are in space groups Cmc2_1 and P-1, and are estimated to lie about 50 and 55 meV per atom higher.", "The relaxed crystal is itself among the listed phases, one from the Materials Project, and the Materials Project or the COD lists a sample in its space group.", "No moments survive from a start with parallel spins.", "The band gap is direct, at a point near k = (0.44, 0.05, 0). Here k is in the reciprocal axes of the conventional cell."]}, "run_times": {"relaxation_and_ground_state": ["The learned potential PET-MAD, first guess at the structure, which DFT may not use (44 atoms): 16 s on 4 vCPUs (AMD EPYC).", "r²SCAN single point, 2 runs (44 atoms): 16 s (16 k-points, spin-polarised) and 18 s (64 k-points) on 16 vCPUs (AMD EPYC).", "r²SCAN relaxation (44 atoms, 16 k-points, 7 steps): 20 s on 16 vCPUs (AMD EPYC).", "r²SCAN single point with band energies, 3 runs (44 atoms, 16 k-points): from 27 s (bands at 47 k-points) to 32 s (bands at 48 k-points) on 16 vCPUs (AMD EPYC), summing to 88 s.", "Together these used 39 vCPU-minutes."]}}